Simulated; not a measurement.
{"material": "amorphous Al₀.₆Sc₀.₄O₁.₅ on InGaAs₂", "family": "amorphous insulators on silicon, germanium and other cubic channels", "design": {"channel": "InGaAs2", "host": "Al", "guest": "Sc", "share": 0.4, "nitrogen": 0}, "what": "one periodic stack of amorphous Al₀.₆Sc₀.₄O₁.₅ and InGaAs₂(001), with two interfaces", "formula": "Al38Ga24In24Sc26As40O108", "method": "A stack is periodic, with two abrupt interfaces on InGaAs₂(001), and has no native oxide, interlayer, hydrogen or fixed charge. Both of the channel's faces end in Ga and In. The insulator has just enough extra anions to take the electrons of the faces' cut bonds. The channel is an unstrained, ordered cell of eight atoms, and not a random alloy. The insulator was melted and quenched between the faces by the learned potential PET-MAD, with every mass set to 25 u, under restraints that keep the channel whole, its back bonds free of anions, the anions apart and the film unpolarised. Then r²SCAN relaxed it for up to about eight steps at one k-point, with the channel's inner planes held, and lined up the two sides by the potentials at their atoms. The insulator's edges are medians over 6 cells of the glass alone, which PET-MAD quenched and r²SCAN relaxed. They are from PBE0 with 1/ε∞ of exact exchange, in one snapshot of PET-MAD's zero-point and 300 K vibrations. The channel's edges are HSE06's at r²SCAN's lattice, with the valence edge raised as spin–orbit coupling raises r²SCAN's. The code is our DFT code, but for the channel's lattice and spin–orbit shift and the glass's ε∞, which are VASP's.", "check_against_measurements": {"summary": "This method failed its check, against internal photoemission from one group on 12 channels and photoemission from seven groups on silicon. Between channels, a change in the insulator's conduction edge over the channel's valence edge was 0.68 eV off (root mean square), where 0.5 was allowed and predicting no change gives 0.70. A change of insulator was 0.69 eV off for electrons, against 0.64, and 0.87 for holes, against 0.92. Without silica, both were about twice as far off as predicting no change. Against internal photoemission, the conduction edges of insulators other than silica lay 0.5 eV too low on silicon, on average, and 0.5 eV too high on germanium. Barriers for holes were 0.7 eV too high on average, and Al₂O₃'s and HfO₂'s on silicon 0.9 to 2.3 eV too high. Nine of the alloy channels weren't compared, SiGe among them. The channel's gap, which the barrier for electrons subtracts, is unchecked, as are the density, the permittivity and the bonds.", "properties": {}}, "caveats": ["The potential feels no long-range field, and it sets where the ions near the interface end up, and so the interface's dipole. Melting eight pairs again in r²SCAN moved their mean barriers by up to 0.7 eV, and the standard errors leave that out.", "A stack has a gap if r²SCAN gives it over 0.3 eV at its one k-point. The others are averaged in, and the mean is unsound if they are the majority.", "By our own rule, a cell is partly crystallised if its cations' strongest Bragg peak is over half a perfect crystal's. Glassy ones have 0.15 to 0.4 of it, and some lie between.", "The hybrid's gaps of these glasses can miss those of real films by about 2 eV either way. Silica's is 9.9 eV against a measured 8.9 (Afanas'ev and Stesmans, 2000)."], "against_photoemission": "This very pair wasn't compared. In the check's Al₂O₃ on InGaAs₂, the insulator's conduction edge over the channel's valence edge is 0.27 eV below one group's measured value, and the barrier for holes is 1.33 eV above what follows from that group's gap of the insulator. This design may miss by another amount.", "this_stack": {"electron_barrier_ev": 3.023, "hole_barrier_ev": 2.971, "r2scan_gap_at_one_k_point_ev": 1.416}, "mean_of_all_stacks": {"electron_barrier_ev": 2.915, "hole_barrier_ev": 3.08, "percent_with_a_gap": 100.0}, "partly_crystallised": false, "strongest_bragg_peak_of_the_cations": 0.226, "mean_atom_of_the_channel_faces": {"bonds_to_insulator_anions": 2.125, "bonds_to_insulator_cations": 0.188, "bonds_along_the_face": 0.0, "share_with_under_four_bonds": 0.062}, "largest_force_left_ev_angstrom": 0.061, "quench_ps": 13.8, "structure_from_learned_potential": {"lattice_angstrom": [[11.782, 0.0, 0.0], [0.0, 11.782, 0.0], [0.0, 0.0, 32.312]], "sites_fractional": [["Ga", 0.9829, 0.9876, 0.4529], ["In", 0.279, 0.2508, 0.466], ["Ga", 0.0682, 0.5188, 0.4543], ["In", 0.2688, 0.7635, 0.455], ["Ga", 0.5058, 0.9733, 0.4572], ["In", 0.7655, 0.2962, 0.4652], ["Ga", 0.5367, 0.5375, 0.4419], ["In", 0.7754, 0.7395, 0.4628], ["As", 0.1427, 0.3655, 0.4116], ["As", 0.406, 0.1288, 0.4156], ["As", 0.1223, 0.8822, 0.411], ["As", 0.393, 0.6422, 0.4041], ["As", 0.6355, 0.3862, 0.4077], ["As", 0.8925, 0.1488, 0.4163], ["As", 0.6384, 0.8695, 0.4127], ["As", 0.9136, 0.6253, 0.4142], ["Ga", 0.0077, 0.2537, 0.3657], ["In", 0.26, 0.0122, 0.3667], ["Ga", 0.0072, 0.7558, 0.3648], ["In", 0.2582, 0.5053, 0.3638], ["Ga", 0.509, 0.2546, 0.3656], ["In", 0.7586, 0.0131, 0.3684], ["Ga", 0.5136, 0.7636, 0.3631], ["In", 0.7687, 0.5148, 0.3643], ["As", 0.1151, 0.125, 0.319], ["As", 0.385, 0.375, 0.319], ["As", 0.1151, 0.625, 0.319], ["As", 0.385, 0.875, 0.319], ["As", 0.6151, 0.125, 0.319], ["As", 0.885, 0.375, 0.319], ["As", 0.6151, 0.625, 0.319], ["As", 0.885, 0.875, 0.319], ["Ga", 0.0, 0.0, 0.2735], ["In", 0.25, 0.25, 0.2735], ["Ga", 0.0, 0.5, 0.2735], ["In", 0.25, 0.75, 0.2735], ["Ga", 0.5, 0.0, 0.2735], ["In", 0.75, 0.25, 0.2735], ["Ga", 0.5, 0.5, 0.2735], ["In", 0.75, 0.75, 0.2735], ["As", 0.1151, 0.375, 0.2279], ["As", 0.385, 0.125, 0.2279], ["As", 0.1151, 0.875, 0.2279], ["As", 0.385, 0.625, 0.2279], ["As", 0.6151, 0.375, 0.2279], ["As", 0.885, 0.125, 0.2279], ["As", 0.6151, 0.875, 0.2279], ["As", 0.885, 0.625, 0.2279], ["Ga", 0.0, 0.25, 0.1823], ["In", 0.25, 0.0, 0.1823], ["Ga", 0.0, 0.75, 0.1823], ["In", 0.25, 0.5, 0.1823], ["Ga", 0.5, 0.25, 0.1823], ["In", 0.75, 0.0, 0.1823], ["Ga", 0.5, 0.75, 0.1823], ["In", 0.75, 0.5, 0.1823], ["As", 0.1151, 0.125, 0.1367], ["As", 0.385, 0.375, 0.1367], ["As", 0.1151, 0.625, 0.1367], ["As", 0.385, 0.875, 0.1367], ["As", 0.6151, 0.125, 0.1367], ["As", 0.885, 0.375, 0.1367], ["As", 0.6151, 0.625, 0.1367], ["As", 0.885, 0.875, 0.1367], ["Ga", 0.9879, 0.0118, 0.0921], ["In", 0.2464, 0.2556, 0.0923], ["Ga", 0.9979, 0.506, 0.0909], ["In", 0.2482, 0.7573, 0.0891], ["Ga", 0.5042, 0.9931, 0.0914], ["In", 0.7449, 0.2511, 0.0899], ["Ga", 0.4969, 0.4998, 0.0919], ["In", 0.7474, 0.7568, 0.0906], ["As", 0.1147, 0.3822, 0.0471], ["As", 0.3766, 0.1184, 0.0477], ["As", 0.1138, 0.905, 0.0465], ["As", 0.379, 0.615, 0.047], ["As", 0.6093, 0.381, 0.0414], ["As", 0.8644, 0.1158, 0.0438], ["As", 0.6089, 0.8678, 0.0422], ["As", 0.8845, 0.6377, 0.044], ["Ga", 0.9624, 0.2773, 0.011], ["In", 0.2196, 0.0507, 0.9945], ["Ga", 0.0222, 0.7586, 0.0043], ["In", 0.2295, 0.5165, 0.9961], ["Ga", 0.4804, 0.2459, 0.0049], ["In", 0.7142, 0.9971, 0.9876], ["Ga", 0.5078, 0.7094, 0.9991], ["In", 0.7458, 0.5158, 0.9967], ["O", 0.8915, 0.4038, 0.9883], ["O", 0.2063, 0.5604, 0.7438], ["O", 0.8048, 0.5592, 0.9353], ["Al", 0.4232, 0.2864, 0.7425], ["O", 0.0316, 0.4795, 0.6589], ["O", 0.9858, 0.3672, 0.8072], ["Sc", 0.7255, 0.2695, 0.7344], ["O", 0.4825, 0.2212, 0.948], ["Al", 0.7432, 0.7795, 0.5646], ["O", 0.225, 0.4837, 0.8256], ["O", 0.1741, 0.6238, 0.4821], ["O", 0.679, 0.1558, 0.4778], ["O", 0.8353, 0.3663, 0.6993], ["Sc", 0.5914, 0.9756, 0.8938], ["Al", 0.1677, 0.7162, 0.8486], ["Al", 0.6425, 0.1038, 0.6682], ["O", 0.6501, 0.5814, 0.8781], ["O", 0.6489, 0.3385, 0.6011], ["Al", 0.2143, 0.8762, 0.6909], ["O", 0.4827, 0.5568, 0.7174], ["O", 0.6677, 0.8386, 0.869], ["Al", 0.9064, 0.8705, 0.9165], ["Al", 0.1254, 0.4068, 0.5417], ["O", 0.8704, 0.1678, 0.7539], ["Al", 0.3548, 0.1993, 0.9078], ["Sc", 0.9555, 0.4661, 0.9327], ["O", 0.6008, 0.7805, 0.5467], ["O", 0.7409, 0.1624, 0.9589], ["Al", 0.8131, 0.0439, 0.5954], ["O", 0.559, 0.3324, 0.7278], ["O", 0.6293, 0.8787, 0.7712], ["Al", 0.1614, 0.2528, 0.7032], ["O", 0.8013, 0.6323, 0.8079], ["O", 0.8572, 0.3416, 0.6126], ["O", 0.2433, 0.3712, 0.5112], ["Al", 0.1501, 0.1653, 0.8531], ["O", 0.4035, 0.7514, 0.7514], ["O", 0.4282, 0.5064, 0.5669], ["O", 0.1314, 0.1379, 0.7361], ["O", 0.8798, 0.7467, 0.8849], ["Sc", 0.052, 0.6348, 0.54], ["O", 0.255, 0.9008, 0.5449], ["O", 0.3812, 0.818, 0.6055], ["Al", 0.3082, 0.834, 0.7787], ["O", 0.6285, 0.3878, 0.9259], ["O", 0.411, 0.0175, 0.5842], ["Sc", 0.4887, 0.3559, 0.5846], ["O", 0.7393, 0.413, 0.8434], ["O", 0.0367, 0.7924, 0.5486], ["O", 0.5494, 0.5833, 0.7933], ["O", 0.9154, 0.0062, 0.8926], ["O", 0.6702, 0.075, 0.7224], ["Sc", 0.1654, 0.5919, 0.6843], ["O", 0.7371, 0.7372, 0.6179], ["O", 0.0206, 0.2124, 0.9634], ["Sc", 0.2534, 0.0829, 0.7727], ["Sc", 0.2536, 0.4903, 0.8973], ["O", 0.1241, 0.4256, 0.9412], ["O", 0.853, 0.3457, 0.9066], ["O", 0.4134, 0.4782, 0.8716], ["Sc", 0.7201, 0.7139, 0.9135], ["O", 0.6465, 0.1474, 0.8883], ["O", 0.8849, 0.8832, 0.4795], ["O", 0.2238, 0.2251, 0.8103], ["Al", 0.177, 0.0221, 0.5322], ["Sc", 0.7426, 0.8249, 0.6738], ["O", 0.6137, 0.6291, 0.9666], ["O", 0.8219, 0.9671, 0.8105], ["O", 0.2607, 0.3119, 0.8923], ["Al", 0.0782, 0.1713, 0.6075], ["O", 0.2855, 0.9561, 0.6542], ["O", 0.7388, 0.1457, 0.5619], ["O", 0.4102, 0.141, 0.7582], ["O", 0.0695, 0.3218, 0.5823], ["O", 0.8664, 0.1977, 0.8501], ["O", 0.6976, 0.2368, 0.6717], ["O", 0.4919, 0.0986, 0.6616], ["Al", 0.9801, 0.4257, 0.6107], ["O", 0.1814, 0.54, 0.5632], ["Sc", 0.3415, 0.3504, 0.8325], ["Al", 0.662, 0.603, 0.6212], ["O", 0.0595, 0.2246, 0.8898], ["O", 0.5686, 0.8461, 0.6844], ["Sc", 0.3634, 0.2262, 0.6509], ["Al", 0.3863, 0.1441, 0.5548], ["O", 0.858, 0.9093, 0.7024], ["O", 0.4244, 0.7509, 0.9535], ["O", 0.2609, 0.0899, 0.8801], ["O", 0.7898, 0.3836, 0.5266], ["O", 0.3494, 0.247, 0.5915], ["O", 0.2771, 0.9215, 0.9565], ["Al", 0.9129, 0.058, 0.8401], ["Sc", 0.0869, 0.507, 0.788], ["O", 0.3543, 0.5015, 0.9495], ["O", 0.1603, 0.2137, 0.6514], ["O", 0.0192, 0.8319, 0.9504], ["Sc", 0.5554, 0.0535, 0.7674], ["Al", 0.8833, 0.3546, 0.8477], ["O", 0.2777, 0.1256, 0.515], ["O", 0.827, 0.9128, 0.5643], ["Sc", 0.3667, 0.646, 0.5997], ["Al", 0.8116, 0.5328, 0.5455], ["O", 0.5818, 0.0182, 0.8305], ["Sc", 0.8171, 0.0075, 0.7456], ["Al", 0.1407, 0.2727, 0.9329], ["Al", 0.804, 0.5919, 0.7516], ["O", 0.2541, 0.1881, 0.955], ["O", 0.053, 0.0858, 0.82], ["O", 0.4489, 0.3753, 0.6472], ["Al", 0.9134, 0.6434, 0.8462], ["O", 0.0416, 0.0091, 0.5094], ["Al", 0.2978, 0.9514, 0.8647], ["Sc", 0.0169, 0.2232, 0.7742], ["Sc", 0.5043, 0.518, 0.9192], ["O", 0.2343, 0.9166, 0.7415], ["O", 0.5115, 0.217, 0.5409], ["O", 0.1432, 0.6705, 0.984], ["O", 0.3072, 0.5692, 0.6532], ["O", 0.9436, 0.1077, 0.6053], ["Al", 0.9475, 0.8946, 0.5297], ["O", 0.5413, 0.0001, 0.5131], ["O", 0.6251, 0.1995, 0.7908], ["O", 0.3242, 0.9543, 0.811], ["Al", 0.2769, 0.9457, 0.5976], ["Sc", 0.1836, 0.7807, 0.936], ["Al", 0.7436, 0.3667, 0.6504], ["Al", 0.7395, 0.458, 0.8973], ["O", 0.4144, 0.4025, 0.7786], ["Al", 0.6211, 0.1244, 0.5244], ["O", 0.448, 0.2228, 0.8611], ["Al", 0.5585, 0.4695, 0.7529], ["O", 0.3941, 0.8726, 0.4763], ["O", 0.7316, 0.6957, 0.7215], ["O", 0.1684, 0.0616, 0.5858], ["O", 0.0463, 0.663, 0.8224], ["O", 0.9464, 0.5494, 0.7412], ["O", 0.0691, 0.3494, 0.7286], ["Sc", 0.5507, 0.6155, 0.5287], ["Sc", 0.5664, 0.7404, 0.7366], ["O", 0.7769, 0.8679, 0.9455], ["Sc", 0.3512, 0.5862, 0.7769], ["O", 0.2713, 0.7188, 0.8104], ["Sc", 0.3159, 0.5336, 0.5168], ["Sc", 0.4694, 0.9323, 0.6437], ["O", 0.9304, 0.5082, 0.8699], ["O", 0.0227, 0.4713, 0.5066], ["Sc", 0.8975, 0.1791, 0.916], ["Al", 0.6778, 0.5416, 0.8205], ["O", 0.5147, 0.6165, 0.6318], ["Al", 0.7647, 0.2948, 0.5717], ["O", 0.1836, 0.6454, 0.8965], ["O", 0.3873, 0.6921, 0.5337], ["O", 0.9366, 0.5368, 0.5771], ["O", 0.548, 0.971, 0.9544], ["Sc", 0.4365, 0.8642, 0.5386], ["Al", 0.5801, 0.1734, 0.841], ["Al", 0.4204, 0.8951, 0.9446], ["O", 0.7118, 0.509, 0.6564], ["O", 0.711, 0.0042, 0.635], ["O", 0.7101, 0.4731, 0.7632], ["O", 0.6398, 0.6216, 0.4743], ["O", 0.1505, 0.7534, 0.6786], ["Al", 0.6307, 0.2358, 0.9314], ["O", 0.188, 0.8513, 0.8744], ["O", 0.4592, 0.4968, 0.4884], ["Al", 0.9614, 0.4355, 0.7056], ["O", 0.6768, 0.5587, 0.5684], ["Al", 0.6865, 0.903, 0.8203], ["Al", 0.4469, 0.5167, 0.6663], ["O", 0.3075, 0.2875, 0.7079], ["O", 0.8229, 0.6834, 0.5278], ["O", 0.426, 0.9268, 0.891]]}, "structure_after_r2scan": {"lattice_angstrom": [[11.782, 0.0, 0.0], [0.0, 11.782, 0.0], [0.0, 0.0, 32.312]], "sites_fractional": [["Ga", 0.9678, 0.9738, 0.4519], ["In", 0.2669, 0.2374, 0.4648], ["Ga", 0.0526, 0.5067, 0.4532], ["In", 0.2575, 0.7523, 0.4615], ["Ga", 0.4977, 0.966, 0.4562], ["In", 0.7525, 0.2812, 0.4637], ["Ga", 0.5207, 0.5255, 0.4392], ["In", 0.7585, 0.7253, 0.4618], ["As", 0.135, 0.3573, 0.4107], ["As", 0.4007, 0.1231, 0.415], ["As", 0.1166, 0.8724, 0.413], ["As", 0.3813, 0.6415, 0.4048], ["As", 0.6275, 0.3777, 0.4063], ["As", 0.8869, 0.1411, 0.416], ["As", 0.6306, 0.8617, 0.4122], ["As", 0.9049, 0.6191, 0.4137], ["Ga", 0.0028, 0.2496, 0.3652], ["In", 0.2536, 0.0048, 0.3679], ["Ga", 0.0036, 0.7511, 0.3654], ["In", 0.2531, 0.5004, 0.3644], ["Ga", 0.5036, 0.2496, 0.3651], ["In", 0.7527, 0.0068, 0.3686], ["Ga", 0.5066, 0.7578, 0.3633], ["In", 0.7622, 0.5087, 0.3644], ["As", 0.1151, 0.125, 0.319], ["As", 0.385, 0.375, 0.319], ["As", 0.1151, 0.625, 0.319], ["As", 0.385, 0.875, 0.319], ["As", 0.6151, 0.125, 0.319], ["As", 0.885, 0.375, 0.319], ["As", 0.6151, 0.625, 0.319], ["As", 0.885, 0.875, 0.319], ["Ga", 0.0, 0.0, 0.2735], ["In", 0.25, 0.25, 0.2735], ["Ga", 0.0, 0.5, 0.2735], ["In", 0.25, 0.75, 0.2735], ["Ga", 0.5, 0.0, 0.2735], ["In", 0.75, 0.25, 0.2735], ["Ga", 0.5, 0.5, 0.2735], ["In", 0.75, 0.75, 0.2735], ["As", 0.1151, 0.375, 0.2279], ["As", 0.385, 0.125, 0.2279], ["As", 0.1151, 0.875, 0.2279], ["As", 0.385, 0.625, 0.2279], ["As", 0.6151, 0.375, 0.2279], ["As", 0.885, 0.125, 0.2279], ["As", 0.6151, 0.875, 0.2279], ["As", 0.885, 0.625, 0.2279], ["Ga", 0.0, 0.25, 0.1823], ["In", 0.25, 0.0, 0.1823], ["Ga", 0.0, 0.75, 0.1823], ["In", 0.25, 0.5, 0.1823], ["Ga", 0.5, 0.25, 0.1823], ["In", 0.75, 0.0, 0.1823], ["Ga", 0.5, 0.75, 0.1823], ["In", 0.75, 0.5, 0.1823], ["As", 0.1151, 0.125, 0.1367], ["As", 0.385, 0.375, 0.1367], ["As", 0.1151, 0.625, 0.1367], ["As", 0.385, 0.875, 0.1367], ["As", 0.6151, 0.125, 0.1367], ["As", 0.885, 0.375, 0.1367], ["As", 0.6151, 0.625, 0.1367], ["As", 0.885, 0.875, 0.1367], ["Ga", 0.9871, 0.0097, 0.0918], ["In", 0.2483, 0.2528, 0.0917], ["Ga", 0.9976, 0.5038, 0.0908], ["In", 0.2465, 0.7588, 0.0886], ["Ga", 0.5011, 0.9941, 0.0899], ["In", 0.7448, 0.2484, 0.0892], ["Ga", 0.4969, 0.4987, 0.0912], ["In", 0.7432, 0.7586, 0.0896], ["As", 0.1102, 0.3744, 0.0464], ["As", 0.3626, 0.1078, 0.0449], ["As", 0.1055, 0.8969, 0.0449], ["As", 0.3704, 0.6083, 0.0471], ["As", 0.5976, 0.3699, 0.0393], ["As", 0.8576, 0.1061, 0.0432], ["As", 0.5937, 0.859, 0.0406], ["As", 0.8779, 0.6295, 0.0443], ["Ga", 0.9622, 0.2617, 0.0107], ["In", 0.1895, 0.0523, 0.9912], ["Ga", 0.0114, 0.7472, 0.003], ["In", 0.2224, 0.5082, 0.9954], ["Ga", 0.4621, 0.2352, 0.0012], ["In", 0.6964, 0.9841, 0.9851], ["Ga", 0.4749, 0.7001, 0.9923], ["In", 0.7497, 0.49, 0.9995], ["O", 0.8913, 0.3855, 0.9861], ["O", 0.1824, 0.5419, 0.7423], ["O", 0.7827, 0.5442, 0.9385], ["Al", 0.3988, 0.2683, 0.7403], ["O", 0.0079, 0.4598, 0.6575], ["O", 0.9638, 0.3497, 0.8075], ["Sc", 0.6999, 0.2485, 0.7321], ["O", 0.4701, 0.2096, 0.9448], ["Al", 0.7224, 0.7622, 0.5633], ["O", 0.206, 0.4699, 0.823], ["O", 0.1565, 0.6093, 0.4811], ["O", 0.6572, 0.1459, 0.4755], ["O", 0.8102, 0.3467, 0.6971], ["Sc", 0.5686, 0.9584, 0.8925], ["Al", 0.143, 0.7009, 0.8483], ["Al", 0.6173, 0.0833, 0.6659], ["O", 0.6391, 0.5644, 0.8747], ["O", 0.6258, 0.3203, 0.5983], ["Al", 0.1872, 0.8568, 0.6884], ["O", 0.4615, 0.5409, 0.7149], ["O", 0.6418, 0.8206, 0.8672], ["Al", 0.8898, 0.8533, 0.9159], ["Al", 0.1079, 0.391, 0.541], ["O", 0.8453, 0.1487, 0.7526], ["Al", 0.3386, 0.1872, 0.9049], ["Sc", 0.9412, 0.4557, 0.931], ["O", 0.5804, 0.7623, 0.5449], ["O", 0.7288, 0.1465, 0.956], ["Al", 0.7915, 0.0264, 0.5936], ["O", 0.5341, 0.3144, 0.7255], ["O", 0.6099, 0.8624, 0.7689], ["Al", 0.1369, 0.232, 0.7012], ["O", 0.7787, 0.6147, 0.8049], ["O", 0.834, 0.324, 0.6111], ["O", 0.225, 0.3543, 0.5104], ["Al", 0.1293, 0.149, 0.8508], ["O", 0.3811, 0.7328, 0.7515], ["O", 0.4072, 0.4918, 0.5629], ["O", 0.1068, 0.1181, 0.7344], ["O", 0.8592, 0.7349, 0.883], ["Sc", 0.0321, 0.618, 0.5393], ["O", 0.2347, 0.8825, 0.54], ["O", 0.3575, 0.7968, 0.6013], ["Al", 0.2831, 0.8163, 0.7772], ["O", 0.6192, 0.3729, 0.9228], ["O", 0.3884, 0.9972, 0.5812], ["Sc", 0.4655, 0.3399, 0.5827], ["O", 0.717, 0.3888, 0.8413], ["O", 0.0164, 0.7763, 0.5468], ["O", 0.5275, 0.5631, 0.7915], ["O", 0.9012, 0.9893, 0.8922], ["O", 0.6447, 0.0562, 0.72], ["Sc", 0.1408, 0.5723, 0.683], ["O", 0.713, 0.7176, 0.6162], ["O", 0.0199, 0.1881, 0.9639], ["Sc", 0.2298, 0.0647, 0.7708], ["Sc", 0.2406, 0.4781, 0.8961], ["O", 0.1069, 0.4118, 0.9377], ["O", 0.8425, 0.3276, 0.9052], ["O", 0.3969, 0.4636, 0.8684], ["Sc", 0.6954, 0.7012, 0.9125], ["O", 0.6245, 0.1287, 0.8866], ["O", 0.8686, 0.8689, 0.4775], ["O", 0.2001, 0.2097, 0.8076], ["Al", 0.158, 0.0063, 0.5293], ["Sc", 0.7183, 0.8048, 0.6725], ["O", 0.5682, 0.6397, 0.9519], ["O", 0.7991, 0.9488, 0.81], ["O", 0.2438, 0.3, 0.889], ["Al", 0.0577, 0.1512, 0.6054], ["O", 0.2603, 0.9314, 0.6508], ["O", 0.7205, 0.1302, 0.5597], ["O", 0.3867, 0.1227, 0.7558], ["O", 0.0487, 0.3046, 0.5807], ["O", 0.8456, 0.1754, 0.8499], ["O", 0.6712, 0.2169, 0.669], ["O", 0.4665, 0.0763, 0.6589], ["Al", 0.9575, 0.4063, 0.6092], ["O", 0.1652, 0.5252, 0.562], ["Sc", 0.3201, 0.3345, 0.8303], ["Al", 0.6362, 0.5842, 0.6192], ["O", 0.0434, 0.2093, 0.8884], ["O", 0.5432, 0.8256, 0.6823], ["Sc", 0.3393, 0.2086, 0.6489], ["Al", 0.3659, 0.1261, 0.553], ["O", 0.8311, 0.8911, 0.7013], ["O", 0.3624, 0.7561, 0.9581], ["O", 0.2426, 0.078, 0.877], ["O", 0.7712, 0.3687, 0.5252], ["O", 0.3277, 0.2284, 0.5895], ["O", 0.2453, 0.9328, 0.9498], ["Al", 0.8924, 0.0368, 0.8396], ["Sc", 0.0643, 0.4906, 0.7872], ["O", 0.3429, 0.4906, 0.9474], ["O", 0.1385, 0.1933, 0.6494], ["O", 0.0029, 0.8152, 0.9497], ["Sc", 0.5314, 0.0353, 0.7657], ["Al", 0.8577, 0.3282, 0.8461], ["O", 0.2597, 0.1087, 0.5125], ["O", 0.8058, 0.8951, 0.5623], ["Sc", 0.3381, 0.6247, 0.5965], ["Al", 0.7909, 0.5166, 0.5443], ["O", 0.5588, 0.0004, 0.8287], ["Sc", 0.7902, 0.9876, 0.745], ["Al", 0.1283, 0.261, 0.9302], ["Al", 0.7806, 0.5726, 0.7494], ["O", 0.246, 0.1848, 0.9526], ["O", 0.0309, 0.0682, 0.8185], ["O", 0.4236, 0.3593, 0.6447], ["Al", 0.8858, 0.631, 0.8446], ["O", 0.0208, 0.9954, 0.5083], ["Al", 0.2743, 0.9369, 0.8635], ["Sc", 0.9925, 0.2043, 0.7727], ["Sc", 0.4949, 0.4996, 0.9153], ["O", 0.2128, 0.8978, 0.7386], ["O", 0.4898, 0.2005, 0.5388], ["O", 0.1301, 0.6571, 0.983], ["O", 0.2828, 0.552, 0.6512], ["O", 0.9234, 0.0877, 0.6033], ["Al", 0.9278, 0.8796, 0.5283], ["O", 0.5313, 0.9842, 0.5126], ["O", 0.6036, 0.18, 0.7884], ["O", 0.2981, 0.937, 0.8093], ["Al", 0.2542, 0.9228, 0.5938], ["Sc", 0.1771, 0.7678, 0.9361], ["Al", 0.7183, 0.3474, 0.6486], ["Al", 0.7323, 0.4476, 0.8946], ["O", 0.3904, 0.3857, 0.7757], ["Al", 0.6032, 0.112, 0.5227], ["O", 0.4289, 0.2082, 0.858], ["Al", 0.5343, 0.4517, 0.7508], ["O", 0.3856, 0.866, 0.4741], ["O", 0.7071, 0.6755, 0.719], ["O", 0.1487, 0.0421, 0.5831], ["O", 0.0224, 0.641, 0.8227], ["O", 0.9229, 0.5291, 0.7393], ["O", 0.0431, 0.3275, 0.7266], ["Sc", 0.53, 0.5985, 0.5259], ["Sc", 0.5426, 0.7204, 0.735], ["O", 0.7571, 0.8548, 0.9431], ["Sc", 0.3252, 0.5684, 0.7769], ["O", 0.2421, 0.702, 0.8085], ["Sc", 0.2971, 0.5158, 0.5127], ["Sc", 0.443, 0.9103, 0.6418], ["O", 0.887, 0.4999, 0.8711], ["O", 0.0068, 0.4563, 0.5052], ["Sc", 0.8876, 0.161, 0.916], ["Al", 0.6576, 0.5198, 0.8182], ["O", 0.4886, 0.5981, 0.6284], ["Al", 0.7434, 0.279, 0.5698], ["O", 0.1661, 0.6308, 0.8957], ["O", 0.3651, 0.6776, 0.5266], ["O", 0.9167, 0.5188, 0.5757], ["O", 0.5244, 0.956, 0.9531], ["Sc", 0.4229, 0.8502, 0.5363], ["Al", 0.5606, 0.1559, 0.8391], ["Al", 0.389, 0.8965, 0.944], ["O", 0.6828, 0.4888, 0.6543], ["O", 0.688, 0.9862, 0.6324], ["O", 0.6867, 0.4539, 0.7611], ["O", 0.6231, 0.6076, 0.4725], ["O", 0.1234, 0.7337, 0.6764], ["Al", 0.6188, 0.2221, 0.9286], ["O", 0.166, 0.8359, 0.8732], ["O", 0.4412, 0.4778, 0.4847], ["Al", 0.9366, 0.4148, 0.7039], ["O", 0.6552, 0.5411, 0.5664], ["Al", 0.6628, 0.885, 0.8189], ["Al", 0.4234, 0.5007, 0.6642], ["O", 0.2826, 0.2682, 0.7059], ["O", 0.8031, 0.6667, 0.5268], ["O", 0.4029, 0.911, 0.8895]]}, "definitions": "The barrier for holes is the channel's valence edge less the insulator's, and that for electrons is the insulator's conduction edge less the channel's. By our own rule, the glass's valence edge passes over one filled level for every 20 anions, which in oxides usually puts it 0.2 to 0.7 eV under the highest, and with nitrogen can put it further. Its conduction edge passes over up to as many empty levels that are spread over fewer than ten atoms.", "run_times": ["r²SCAN and HSE06 on the channel's crystal in our DFT code (8 atoms): 279 s on 16 vCPUs (AMD EPYC).", "melt, quench and vibrations of the glass with PET-MAD, 6 runs (120 atoms): 1,468 to 2,858 s each on 4 vCPUs (AMD EPYC, Intel Xeon).", "r²SCAN relaxation of the glass in our DFT code, 6 runs (120 atoms): 139 to 681 s each on 16 vCPUs (AMD EPYC).", "levels of the glass in our DFT code, once with HSE06 and twice with dielectric-dependent PBE0, 6 runs (120 atoms): 236 to 462 s each on 16 vCPUs (AMD EPYC, Intel Xeon).", "melt and quench of the insulator on the channel with PET-MAD, 10 runs (260 atoms): 1,115 to 1,648 s each on 16 vCPUs (AMD EPYC).", "r²SCAN relaxation of the stack in our DFT code, 10 runs (260 atoms): 337 to 635 s each on 16 vCPUs (Intel Xeon)."]}